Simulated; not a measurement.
{"formula": "K3TlNp2Te6", "space_group": "C2/m", "property": "magnetic ground state among collinear orders", "method": {"name": "r²SCAN+rVV10", "program": "dft", "known_error": "On compounds of Ce, Yb and the actinides in our tests, it told rightly whether a magnet has a net moment or is an antiferromagnet in 29 of 41, and gave moments to 30 of 43 that have no magnetic order."}, "notes": ["The moments are spins alone, and a site's is that within a sphere whose radius is about 0.4 of its atom's shortest bond.", "A label such as Te1 counts that element's sites, in the structure's order.", "The values with spin–orbit coupling rest on a further run, with no atom moved and the spins started along c. All the others leave it out. A small change in an actinide's spin doesn't show that the coupling matters little.", "A partly filled 5f shell has several states in r²SCAN, and a calculation can end in one that is up to 0.1 eV per atom above the lowest, with another gap and another ranking of the magnetic orders. In our tests, r²SCAN's volumes for metals with moments on uranium, plutonium or americium ran from 6% too small to 15% too large.", "The moments on neptunium are the spins alone, without the orbital moment, which opposes the spin and is usually as large or larger. The real moments on neptunium, and their order, may be quite different, and in many such metals they vanish.", "DFT can miss strong correlation in the 5f bands of neptunium, so the real states at the Fermi level may be quite different.", "The ground state's band edges weren't searched for again with spin–orbit coupling, so its gap with that may be too wide. The ground state's two gaps alone don't show whether spin–orbit coupling has inverted the bands.", "r²SCAN+rVV10 can give a metal moments that are too large, or that the real one lacks, and can choose the wrong order."], "caution": "Some of these results are doubtful; see the notes after them.", "values": {"magnetic_order": "antiferromagnetic", "kind_of_order_is_decided_in_this_method": false, "net_moment_μB_per_formula_unit": 0.0, "site_moments_μB": {"Tl": [0.06, -0.06], "Np": [3.52, -3.52], "Te1": [0.15, -0.15], "Te2": [0.15, -0.15]}, "with_spin_orbit": {"sizes_of_spin_moments_μB": {"Np": 3.11, "Te": 0.08}}, "without_it_on_the_same_k_points": {"sizes_of_spin_moments_μB": {"Np": 3.52, "Te": 0.15}}, "list_of_orders": [{"order": "the ground state's order (spins opposed in none of the Np–Np pairs at 4.57 Å, none at 4.62 Å and all at 8.49 Å)", "energy_meV_per_magnetic_atom": -0.4}, {"order": "spins opposed in none of the Np–Np pairs at 4.57 Å, none at 4.62 Å and half at 8.49 Å", "energy_meV_per_magnetic_atom": -0.2}, {"order": "parallel spins", "energy_meV_per_magnetic_atom": 0}, {"order": "spins opposed in none of the Np–Np pairs at 4.57 Å, all at 4.62 Å and none at 8.49 Å", "energy_meV_per_magnetic_atom": 37}, {"order": "spins opposed in all of the Np–Np pairs at 4.57 Å, all at 4.62 Å and none at 8.49 Å", "energy_meV_per_magnetic_atom": 40}]}, "structure": {"cell": {"a": 7.955, "b": 13.763, "c": 8.493, "beta": 108.15}, "sites": [["K", "2a", 0, 0, 0], ["K", "4g", 0, 0.3436, 0], ["Tl", "2d", 0, 0.5, 0.5], ["Np", "4h", 0, 0.1679, 0.5], ["Te", "4i", 0.2139, 0, 0.7119], ["Te", "8j", 0.2483, 0.1787, 0.2836]], "relaxed_in": "r²SCAN+rVV10", "starting_structure": "a calculated one from the Alexandria database"}, "ground_state": {"method": "r²SCAN+rVV10", "program": "dft", "energy_above_hull_meV_per_atom": 36}, "notes_on_the_results": {"notes": ["By their coarse meshes of k-points, the list's energies can be several meV off.", "The magnetic order is undecided, since the lowest states are too close to rank with confidence. One of them has a net moment of 6.1 μB per formula unit, and the values are for another. Spins are parallel out to 7.95 Å, and opposed in all of the Np–Np pairs at 8.49 Å and in none at 9.14 Å. The spins form alternating (001) layers, 8.1 Å apart.", "This is the lowest state found from 11 collinear starts. The list's distances and energies, per Np, are from rougher runs with fewer k-points, on the structure relaxed from parallel spins. With the two compared states relaxed and with the full k-points, this state lies 0.3 meV per Np below parallel spins. The list leaves out further states, from +40 up."]}}